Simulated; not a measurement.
{"formula": "RbRe3Br10", "space_group": "C2/m", "property": "band gap under pressure", "method": {"name": "r²SCAN+rVV10, from cells of slightly less and more volume with the shape and atoms relaxed, at 0 K", "program": "dft", "known_error": "In our tests of r²SCAN on nine mostly stiff crystals without moments, the gap's dE/d ln V was on average 1.0 eV from the measured one and its dE/dP 7 meV per GPa, though a soft crystal's error per GPa can be many times that."}, "notes": ["The slopes leave out spin–orbit coupling, which can change them."], "caution": "Some of these results are doubtful; see the notes after them.", "values": {"gap_slope_with_pressure_meV_per_GPa": -63.8, "gap_slope_with_log_volume_eV": 0.99, "least_direct_gap_slope_with_log_volume_eV": 0.92, "hydrostatic_bulk_modulus_GPa": 15.5}, "structure": {"cell": {"a": 14.576, "b": 10.967, "c": 10.185, "beta": 92.38}, "sites": [["Rb", "4g", 0, 0.2139, 0], ["Re", "4i", 0.2363, 0, 0.8147], ["Re", "8j", 0.2016, 0.3899, 0.3702], ["Br", "4i", 0.071, 0, 0.7447], ["Br", "4i", 0.1579, 0, 0.053], ["Br", "4i", 0.3588, 0, 0.4311], ["Br", "4i", 0.3732, 0, 0.9685], ["Br", "8j", 0.0446, 0.3442, 0.2952], ["Br", "8j", 0.1572, 0.1611, 0.4949], ["Br", "8j", 0.2361, 0.2331, 0.8197]], "relaxed_in": "r²SCAN+rVV10", "starting_structure": "a calculated one from the Materials Project"}, "ground_state": {"method": "r²SCAN+rVV10", "program": "dft", "energy_above_hull_meV_per_atom": 18, "band_gap_eV": 1.04, "band_gap_with_spin_orbit_eV": 1.02, "magnetic_order": "none"}, "notes_on_the_results": {"notes": ["With 2% less and more volume (steps of 0.02 in ln V), and the shape and atoms relaxed, the pressure changes by +0.34 and −0.28 GPa, which is a bulk modulus of 15.5 GPa. Each 1% of volume changes a by 0.54%, b by 0.03% and c by 0.41%, and the angles too.", "The r²SCAN+rVV10 gap changes by −20 meV when squeezed and by +19 meV when stretched, so dE/d ln V is 0.99 eV and dE/dP is −63.8 meV per GPa.", "The least direct gap changes by −19 meV when squeezed and by +18 meV when stretched, so its dE/d ln V is 0.92 eV and its dE/dP is −59.6 meV per GPa.", "A slope of under 1 eV in the volume is within the method's error, so even its sign is unsure.", "The remaining notes are on the crystal's structure and ground state.", "At its size, the gap in r²SCAN+rVV10 is typically 20 to 40% too narrow, by our tests, and can be under half the real one."]}, "run_times": {"this_property": ["r²SCAN+rVV10 relaxation in a fixed cell, 9 runs (28 atoms, 48 k-points): from 26 s (3 steps) to 79 s (6 steps) on 16 vCPUs (Intel Xeon), summing to 8.4 min.", "r²SCAN+rVV10 single point with band energies, 3 runs (28 atoms, 18 k-points, bands at 33 k-points): 23 to 25 s each on 16 vCPUs (Intel Xeon), summing to 72 s.", "Together these used 2.6 vCPU-hours."]}}